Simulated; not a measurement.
{"formula": "Sc4Cu2AuZn", "space_group": "R-3m", "property": "orbital make-up of the electronic states", "method": {"name": "r²SCAN, with Löwdin's projections of the states", "program": "our DFT code", "known_error": "In our tests on 61 crystals, our DFT code and VASP agreed within 0.05 eV on a centre and 1 point on a share nine times in ten, but another choice of orbitals often changes a share by 10 to 60% of itself, and typically moves a centre by 0.1 eV, or by 0.3 for an early metal's d and 0.7 for a metal's p."}, "notes": ["Our DFT code projects the states on free atoms' orbitals, made orthogonal by Löwdin's method, and our own script averages over energy, so counts and shares are approximate.", "A shell's centre is the mean energy of the middle 80% of its filled states, over all its element's atoms, and its marks are the means around their 10% and 90% points. Its count includes its share of the bonds, so a formally empty shell has one too.", "In our tests against measurement (in arXiv:1505.05245 and arXiv:2007.11150), r²SCAN put the d states of Zn and Cd 1.6 to 3.2 eV too high.", "Energies are from the Fermi level, and states are counted down to −12 eV, or −17 for Sc 3d and Zn 3d. A shell may have gaps between its marks, so its centre is a mean and needn't be a level. Weight in a distant band can pull a mark far out, and the centre too.", "Densities of states are of both spins, and are converged to about 5%, except beside narrow peaks and in dips. Those at the Fermi level are averaged over about 0.1 eV, so beside a steep edge they take in its tail.", "The rest of the states lies in shells that aren't named, such as most elements' outer s, or in no orbital, as between the atoms. Most metals' empty p shells aren't projected on, so their neighbours' counts and shares take in part of that weight.", "The d shell of Sc is wide enough to take in part of the neighbours' states, so its weight in the filled states and at the Fermi level can be too high.", "These states are calculated without spin–orbit coupling, which would split Au 5d."], "structure": {"cell": {"a": 4.663, "c": 22.941}, "sites": [["Sc", "6c", 0, 0, 0.1252], ["Sc", "6c", 0, 0, 0.3756], ["Cu", "6c", 0, 0, 0.2453], ["Au", "3a", 0, 0, 0], ["Zn", "3b", 0, 0, 0.5]], "relaxed_in": "r²SCAN", "starting_structure": "a calculated one from the Alexandria database"}, "values": {"filled_shells": {"Sc 3d": {"electrons_per_atom": 2.0, "centre_eV": -1.92, "lower_mark_eV": -5.0, "upper_mark_eV": -0.3}, "Cu 3d": {"electrons_per_atom": 9.7, "centre_eV": -3.21, "lower_mark_eV": -3.5, "upper_mark_eV": -2.8}, "Au 5d": {"electrons_per_atom": 9.5, "centre_eV": -5.51, "lower_mark_eV": -5.8, "upper_mark_eV": -4.7}, "Zn 3d": {"electrons_per_atom": 9.9, "centre_eV": -7.29, "lower_mark_eV": -7.3, "upper_mark_eV": -7.2}}, "states_at_the_fermi_level_per_eV_per_atom": 0.7, "mean_states_per_eV_per_atom_in_ranges_from_the_fermi_level": {"−1.5 to 0 eV": 0.62, "−0.3 to 0 eV": 0.61, "0 to 0.3 eV": 0.71, "0 to 1.5 eV": 0.93}, "shares_at_the_fermi_level_percent": {"Sc 3d": 64, "Cu 3d": 4, "Au 5d": 1, "the rest": 30}, "states_at_the_fermi_level_per_eV_per_atom_of_its_element": {"Sc 3d": 0.89, "Cu 3d": 0.12, "Au 5d": 0.082, "Zn 3d": 0.017}}, "ground_state": {"method": "r²SCAN", "program": "our DFT code", "energy_above_hull_meV_per_atom": 9, "magnetic_order": "none"}, "notes_on_the_results": {"notes": ["Within 1.5 eV of the Fermi level the density of states, per eV and atom and averaged over about 0.1 eV, is highest (1.39) at +1.30 eV. Within 1.5 eV of the Fermi level it is lowest (0.37) at +1.00 eV."]}, "run_times": {"this_property": ["Our DFT code, r²SCAN single point with density of states (8 atoms, 9×9×9 k-mesh, 17×17×17 k-mesh for the density of states): 26 s on 16 vCPUs (AMD EPYC)."]}}